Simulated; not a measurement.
{"material": "AlN with Y on 16.7% of the cation sites, stress-free", "series": ["AlN with 8 X on cation sites, in a cell of 48 formula units, stress-free: the element X changes", "AlN with n Y on cation sites, in a cell of 48 formula units, stress-free: the number n changes", "Wurtzites with 8 Y on cation sites, in a cell of 48 formula units, stress-free: the host changes", "AlN with 8 Y on cation sites, in a cell of 48 formula units, stress-free: the dopants' arrangement changes"], "method": "Plane-wave PAW DFT in our DFT code, with static nuclei, in a neutral periodic cell of 48 formula units, Al40Y8N48. Structures were searched with the learned potential PET-MAD, which also proposed the steps, and relaxed on r²SCAN+rVV10's forces at the k-point (¼, ¼, ¼). Values in r²SCAN, PBEsol and LDA are each relaxed again in that functional, on its own lattice, and HSE06's are single points on the r²SCAN+rVV10 structures. Energies, gaps and charges are taken on four k-points that include Γ, after a search for lower electronic states, which also tries spin in the main method, and in the others if the gap is narrow. A gap is between the last filled and the first empty level there, a defect's included. The smooth cutoff is centred at 570 eV, or 510 eV in HSE06. The cell's size and c/a are free, and it keeps its hexagonal or cubic shape. The cations are in one fixed quasi-random arrangement. Coordinations are Hoppe's effective ones, with their weighted bond lengths. The layered structure is the wurtzite's own cell, relaxed with each column's mean buckling held at zero, so it needn't be a minimum. Rock salt and zinc blende have a quasi-random arrangement of their own. Two cells' levels are lined up by the mean electrostatic potential at their N atoms. There is no vibrational, surface or interface energy.", "known_errors": ["The checks against measurements give mean differences, for r²SCAN+rVV10 unless another method is named. Our marks were set beforehand. A value's is in brackets, and changes between compositions or stresses have to be within 50% of their size, with 80% going the right way.", "The lattice constant a, against AlScN and GaScN films: 0.8% off on 13 values (mark 1%); the changes are 31% off; 9 of 9 go the right way. This met our marks.", "The ratio c/a, against AlScN, AlBN, GaScN and ZnMgO films: 0.9% off on 20 values (mark 1.5%); the changes are 33% off; 12 of 12 go the right way. This met our marks.", "The HSE06 gap, against AlScN, AlBN, AlYN and ZnMgO films: 12% off on 13 values (mark 10%); the changes are 39% off; 7 of 8 go the right way. This missed our marks.", "The dopant's share past which rock salt is lower than wurtzite, against where it first appears in films: 33% off on 4 values (mark 25%). This missed our marks. It's 49% against 35 to 40% in AlScN, 37% against 58% in ZnMgO, and 19% against 30% in AlCrN.", "Other dopants weren't checked, nor the effects of vacancies or strain.", "VASP's r²SCAN+rVV10 differs by 1% on 7 energies (of 339 meV per formula unit on average).", "In undoped crystals, on 33 energies (of 350 meV per formula unit on average), the differences from the RPA are 3% for r²SCAN+rVV10, 5% for r²SCAN, 9% for PBEsol, 6% for LDA and 4% for HSE06.", "A doped cell's stress-free phases are searched twice, the second time harder. So a lower form may remain.", "Another quasi-random arrangement of the dopants changed 36 energies between phases by 5% on average, and 27 meV per formula unit at most."], "energy_over_the_wurtzite_phase_meV_per_formula_unit": {"layered hexagonal (held flat)": {"r²SCAN+rVV10": 237.3, "r²SCAN": 245.8, "PBEsol": 191.0, "LDA": 192.0, "HSE06": 230.0, "methods_agree_on_the_sign": "yes"}, "rock salt": {"r²SCAN+rVV10": 365.4, "r²SCAN": 406.0, "PBEsol": 264.9, "LDA": 258.6, "HSE06": 361.1, "methods_agree_on_the_sign": "yes"}, "zinc blende": {"r²SCAN+rVV10": 81.9, "r²SCAN": 81.8, "PBEsol": 76.6, "LDA": 78.2, "HSE06": 86.7, "methods_agree_on_the_sign": "yes"}}, "lowest_of_these": {"r²SCAN+rVV10": "wurtzite", "r²SCAN": "wurtzite", "PBEsol": "wurtzite", "LDA": "wurtzite", "HSE06": "wurtzite"}, "changes": {"from": "AlN, stress-free", "the layered hexagonal (held flat) phase's energy over the wurtzite phase's, in meV per formula unit": {"r²SCAN+rVV10": 19.9, "r²SCAN": 18.4, "PBEsol": 6.3, "LDA": 10.8, "HSE06": 14.1, "methods_agree_on_the_sign": "yes"}, "the rock salt phase's energy over the wurtzite phase's, in meV per formula unit": {"r²SCAN+rVV10": 64.5, "r²SCAN": 63.8, "PBEsol": 56.2, "LDA": 64.6, "HSE06": 70.7, "methods_agree_on_the_sign": "yes"}, "the zinc blende phase's energy over the wurtzite phase's, in meV per formula unit": {"r²SCAN+rVV10": 34.0, "r²SCAN": 33.5, "PBEsol": 32.1, "LDA": 33.1, "HSE06": 34.4, "methods_agree_on_the_sign": "yes"}, "the wurtzite phase's gap, in eV": {"r²SCAN+rVV10": -1.01, "r²SCAN": -1.0, "PBEsol": -0.86, "LDA": -1.01, "HSE06": -0.98, "methods_agree_on_the_sign": "yes"}, "the wurtzite phase's last filled and first empty levels, in eV": {"HSE06": [0.16, -0.82]}}, "phases": {"wurtzite": {"search": "PET-MAD relaxed 51 starts, of which 51 kept this phase, and r²SCAN+rVV10 refined 2.", "r²SCAN+rVV10": {"a_A": 3.224, "c_A": 5.075, "c_over_a": 1.574, "mean_u": 0.3868, "least_and_most_buckling_of_a_column_A": [0.19, 0.69], "volume_per_cation_site_A3": 22.84, "by_element": {"Al": {"coordination": 4.0, "bond_A": 1.907, "bader_charge_e": 2.49}, "Y": {"coordination": 4.0, "bond_A": 2.208, "bader_charge_e": 1.97}, "N": {"coordination": 3.7, "bond_A": 1.924, "bader_charge_e": -2.4}}}, "r²SCAN": {"a_A": 3.228, "c_A": 5.084}, "PBEsol": {"a_A": 3.23, "c_A": 5.072}, "LDA": {"a_A": 3.206, "c_A": 5.03}, "gap_eV": {"r²SCAN+rVV10": 3.88, "r²SCAN": 3.9, "PBEsol": 3.25, "LDA": 3.41, "HSE06": 4.65}}, "layered hexagonal (held flat)": {"r²SCAN+rVV10": {"a_A": 3.398, "c_A": 4.373, "c_over_a": 1.287, "mean_u": 0.5, "least_and_most_buckling_of_a_column_A": [0.0, 0.0], "volume_per_cation_site_A3": 21.86, "by_element": {"Al": {"coordination": 4.3, "bond_A": 1.958, "bader_charge_e": 2.51}, "Y": {"coordination": 4.8, "bond_A": 2.215, "bader_charge_e": 1.96}, "N": {"coordination": 4.1, "bond_A": 1.979, "bader_charge_e": -2.42}}}, "r²SCAN": {"a_A": 3.402, "c_A": 4.383}, "PBEsol": {"a_A": 3.408, "c_A": 4.357}, "LDA": {"a_A": 3.383, "c_A": 4.316}, "gap_eV": {"r²SCAN+rVV10": 2.55, "r²SCAN": 2.58, "PBEsol": 2.1, "LDA": 2.03, "HSE06": 3.29}, "last_filled_and_first_empty_levels'_shifts_from_the_wurtzite_phase_eV": {"HSE06": [1.17, -0.18]}}, "rock salt": {"search": "PET-MAD relaxed 51 starts, of which 51 kept this phase, and r²SCAN+rVV10 refined 2.", "r²SCAN+rVV10": {"a_A": 4.229, "volume_per_cation_site_A3": 18.9, "by_element": {"Al": {"coordination": 5.5, "bond_A": 2.05, "bader_charge_e": 2.52}, "Y": {"coordination": 5.8, "bond_A": 2.259, "bader_charge_e": 1.98}, "N": {"coordination": 5.4, "bond_A": 2.073, "bader_charge_e": -2.43}}}, "r²SCAN": {"a_A": 4.236}, "PBEsol": {"a_A": 4.23}, "LDA": {"a_A": 4.196}, "gap_eV": {"r²SCAN+rVV10": 2.52, "r²SCAN": 2.58, "PBEsol": 1.96, "LDA": 1.9, "HSE06": 3.28}, "last_filled_and_first_empty_levels'_shifts_from_the_wurtzite_phase_eV": {"HSE06": [0.94, -0.42]}}, "zinc blende": {"search": "PET-MAD relaxed 51 starts, of which 51 kept this phase, and r²SCAN+rVV10 refined 2.", "r²SCAN+rVV10": {"a_A": 4.509, "volume_per_cation_site_A3": 22.91, "by_element": {"Al": {"coordination": 4.0, "bond_A": 1.909, "bader_charge_e": 2.48}, "Y": {"coordination": 4.0, "bond_A": 2.202, "bader_charge_e": 1.95}, "N": {"coordination": 3.7, "bond_A": 1.926, "bader_charge_e": -2.39}}}, "r²SCAN": {"a_A": 4.515}, "PBEsol": {"a_A": 4.514}, "LDA": {"a_A": 4.479}, "gap_eV": {"r²SCAN+rVV10": 3.31, "r²SCAN": 3.35, "PBEsol": 2.8, "LDA": 2.81, "HSE06": 4.03}, "last_filled_and_first_empty_levels'_shifts_from_the_wurtzite_phase_eV": {"HSE06": [-0.05, -0.67]}}}, "r²SCAN+rVV10_structure_of_the_wurtzite_phase": {"cell_A": [[9.672, 0.0, 0.0], [0.0, 11.168, 0.0], [0.0, 0.0, 10.149]], "fractional_positions": {"Al": "0.0029 0.0005 0.9996; 0.1618 0.2469 0.9977; 0.9967 0.1613 0.2474; 0.1611 0.4080 0.2453; 0.9920 0.0001 0.5006; 0.1538 0.2511 0.4975; 0.9965 0.1659 0.7492; 0.1607 0.4084 0.7540; 0.0097 0.5050 0.9950; 0.1577 0.7557 0.0033; 0.0044 0.6759 0.2492; 0.1557 0.9249 0.2471; 0.9937 0.4997 0.5084; 0.1520 0.7582 0.5025; 0.9950 0.6686 0.7502; 0.1555 0.9218 0.7550; 0.3276 0.9992 0.0019; 0.4990 0.2517 0.0066; 0.3283 0.1753 0.2445; 0.5090 0.4003 0.2502; 0.5063 0.2434 0.4932; 0.3280 0.1578 0.7533; 0.3298 0.4895 0.0148; 0.4969 0.7534 0.9982; 0.5050 0.9266 0.2546; 0.5111 0.7552 0.5120; 0.4991 0.9195 0.7511; 0.8333 0.2518 0.9928; 0.6712 0.1596 0.2561; 0.6756 0.9967 0.5028; 0.8332 0.2494 0.5071; 0.6679 0.1631 0.7426; 0.8411 0.4193 0.7539; 0.6651 0.4997 0.9992; 0.8458 0.7509 0.9965; 0.8410 0.9200 0.2553; 0.6779 0.5006 0.5129; 0.8351 0.7491 0.5081; 0.6770 0.6730 0.7546; 0.8419 0.9144 0.7469", "Y": "0.3302 0.0048 0.4900; 0.5065 0.3999 0.7488; 0.3271 0.6727 0.2376; 0.3286 0.4899 0.4784; 0.3258 0.6713 0.7480; 0.6698 0.0025 0.9927; 0.8464 0.4124 0.2469; 0.6699 0.6744 0.2463", "N": "0.9973 0.0045 0.1876; 0.1566 0.2462 0.1851; 0.9935 0.1633 0.4397; 0.1284 0.4053 0.4288; 0.9972 0.0056 0.6888; 0.1622 0.2444 0.6906; 0.9976 0.1651 0.9373; 0.1668 0.4111 0.9433; 0.0297 0.5192 0.1790; 0.1464 0.7707 0.1853; 0.9962 0.6631 0.4411; 0.1394 0.9130 0.4315; 0.0041 0.5011 0.6979; 0.1374 0.7663 0.6875; 0.0045 0.6660 0.9362; 0.1648 0.9191 0.9443; 0.3302 0.0063 0.2020; 0.5055 0.2375 0.1932; 0.3277 0.1987 0.4289; 0.5331 0.4045 0.4435; 0.3253 0.9938 0.7076; 0.4948 0.2136 0.6755; 0.3324 0.1672 0.9451; 0.4951 0.4167 0.9636; 0.3362 0.4699 0.2094; 0.4997 0.7796 0.1773; 0.3321 0.6922 0.4689; 0.5232 0.9105 0.4406; 0.3157 0.4841 0.6922; 0.5228 0.7608 0.6966; 0.3275 0.6602 0.9787; 0.4779 0.9100 0.9345; 0.6729 0.9988 0.2106; 0.8312 0.2266 0.1792; 0.6734 0.1617 0.4451; 0.8340 0.4149 0.4658; 0.6732 0.9974 0.6999; 0.8327 0.2516 0.6951; 0.6620 0.1932 0.9261; 0.8398 0.4204 0.9486; 0.6532 0.4895 0.1817; 0.8557 0.7643 0.1825; 0.6699 0.6641 0.4644; 0.8349 0.9123 0.4462; 0.6878 0.5113 0.7006; 0.8369 0.7518 0.6944; 0.6697 0.6701 0.9493; 0.8577 0.9076 0.9312"}}, "run_times": ["one phase's search with PET-MAD, and its r²SCAN+rVV10 relaxations in our DFT code, 3 runs (96 atoms): 133 to 185 s each on 4 vCPUs (AMD EPYC).", "one phase's search with PET-MAD, and its r²SCAN+rVV10 relaxations in our DFT code, 3 runs (96 atoms): 158 to 224 s each on 8 vCPUs (AMD EPYC).", "one route's r²SCAN+rVV10 relaxations and elastic bands in our DFT code, with starts and steps from PET-MAD (96 atoms): 692 s on 4 vCPUs (AMD EPYC).", "r²SCAN+rVV10 single points in our DFT code, with a search for lower electronic states and Bader charges (96 atoms): 439 s on 16 vCPUs (AMD EPYC).", "the phases, bands and saddle relaxed again in r²SCAN, in our DFT code, with steps from PET-MAD (96 atoms): 586 s on 8 vCPUs (AMD EPYC).", "r²SCAN single points in our DFT code, with a search for lower electronic states (96 atoms): 109 s on 16 vCPUs (AMD EPYC).", "the phases, bands and saddle relaxed again in PBEsol, in our DFT code, with steps from PET-MAD (96 atoms): 401 s on 8 vCPUs (AMD EPYC).", "PBEsol single points in our DFT code, with a search for lower electronic states (96 atoms): 52 s on 16 vCPUs (AMD EPYC).", "the phases, bands and saddle relaxed again in LDA, in our DFT code, with steps from PET-MAD (96 atoms): 549 s on 8 vCPUs (AMD EPYC).", "LDA single points in our DFT code, with a search for lower electronic states (96 atoms): 41 s on 16 vCPUs (AMD EPYC).", "HSE06 single points in our DFT code, with a search for lower electronic states (96 atoms): 37 s on one H200."]}